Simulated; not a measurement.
{"formula": "C15H14F3N3O3", "space_group": "P-1", "property": "spin–orbit splittings at the band edges", "method": {"name": "r²SCAN with spin–orbit coupling", "program": "dft", "known_error": "In our tests on 11 semiconductors with no atom heavier than tellurium, r²SCAN's split-off energies were typically 5% under the measured ones (in Carrier and Wei, arXiv:cond-mat/0403409), while its gaps are usually too narrow, and its spin splittings have had only one test against measurement (Sakano et al., arXiv:1205.3005)."}, "notes": ["The bands, and so the gap, were made self-consistent with spin–orbit coupling, with no atom moved.", "The crystal has an inversion, which with time reversal keeps every level twofold, so no band's spins are split.", "Coordinates of k are in the reciprocal axes of the conventional cell.", "The remaining notes are on the crystal's structure and ground state.", "In a crystal of molecules, the gap in r²SCAN+rVV10 was typically 35 to 45% narrower than by G₀W₀ in our tests."], "structure": {"cell": {"a": 6.156, "b": 9.426, "c": 13.139, "alpha": 74.94, "beta": 83.81, "gamma": 83.05}, "sites": [["C", "2i", 0.0093, 0.3164, 0.2833], ["C", "2i", 0.0195, 0.9403, 0.6332], ["C", "2i", 0.0358, 0.1526, 0.0854], ["C", "2i", 0.0535, 0.5591, 0.7616], ["C", "2i", 0.1294, 0.3236, 0.6383], ["C", "2i", 0.1294, 1.0103, 0.1278], ["C", "2i", 0.131, 0.4085, 0.8116], ["C", "2i", 0.1909, 0.832, 0.9137], ["C", "2i", 0.207, 0.0731, 0.8349], ["C", "2i", 0.251, 0.3229, 0.7348], ["C", "2i", 0.2824, 0.436, 0.5691], ["C", "2i", 0.3239, 0.1492, 0.359], ["C", "2i", 0.319, 0.6859, 0.9592], ["C", "2i", 0.3437, 0.981, 0.3871], ["C", "2i", 0.435, 0.4009, 0.6609], ["H", "2i", -0.0094, 0.3498, 0.8513], ["H", "2i", 0.0464, 0.6434, 0.3565], ["H", "2i", 0.1339, 0.2445, 0.055], ["H", "2i", 0.1575, 0.2167, 0.6192], ["H", "2i", 0.2057, 0.5492, 0.5525], ["H", "2i", 0.242, 0.4071, 0.8716], ["H", "2i", 0.3064, 0.987, 0.1294], ["H", "2i", 0.3552, 0.4119, 0.4954], ["H", "2i", 0.3414, 0.1942, 0.4262], ["H", "2i", 0.4183, 0.9375, 0.3211], ["H", "2i", 0.4279, 0.93, 0.4578], ["H", "2i", 0.4383, 0.1949, 0.2931], ["H", "2i", 0.4245, 0.6777, 0.3496], ["H", "2i", 0.4912, 0.4933, 0.6832], ["O", "2i", 0.1189, 0.9426, 0.4087], ["O", "2i", 0.2137, 0.9458, 0.6365], ["O", "2i", 0.3389, 0.1797, 0.7955], ["N", "2i", 0.0099, 0.8969, 0.1683], ["N", "2i", 0.0968, 0.1815, 0.3298], ["N", "2i", 0.3151, 0.9423, 0.8753], ["F", "2i", 0.1902, 0.5751, 0.9905], ["F", "2i", 0.4191, 0.6925, 0.044], ["F", "2i", 0.4768, 0.6493, 0.8889]], "relaxed_in": "r²SCAN+rVV10", "starting_structure": "a measured one from the Crystallography Open Database"}, "values": {"r²SCAN_gap_without_the_coupling_eV": 2.83, "r²SCAN_gap_with_the_coupling_eV": 2.83, "valence_top_at": "near k = (0.46, 0.42, 0.17)", "conduction_bottom_at": "zone-boundary point k = (0, 0.5, 0.5)", "valence_spin_splitting_meV": 0, "valence_spin_splitting_coefficient_α_eV_Å": 0, "conduction_spin_splitting_meV": 0, "conduction_spin_splitting_coefficient_α_eV_Å": 0}, "ground_state": {"method": "r²SCAN+rVV10", "program": "dft", "energy_above_hull_meV_per_atom": 363, "magnetic_order": "none"}, "notes_on_the_results": {"notes": ["Without the coupling, neither edge is a threefold level that lies clear of the other bands, so no split-off energy is given.", "The remaining notes are on the crystal's structure and ground state.", "Its volume ends 5% smaller than in the measured structure from which it began. The calculation leaves out thermal and zero-point expansion."]}, "run_times": {"this_property": ["r²SCAN single point, 2 runs (76 atoms): 7 s (18 k-points) and 50 s (64 k-points) on 16 vCPUs.", "r²SCAN single point with band energies, 2 runs (76 atoms, 18 k-points): 39 s (bands at 68 k-points) and 83 s (bands at 88 k-points) on 16 vCPUs (Intel Xeon).", "r²SCAN+SOC single point with band energies (76 atoms, 18 k-points, with a search for the band edges over many further k-points): 76 s on 16 vCPUs (Intel Xeon).", "Together these used 68 vCPU-minutes."]}}